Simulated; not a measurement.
{"formula": "Rb2B12H12", "space_group": "Fm-3", "property": "band gap", "method": {"name": "HSE06, without phonons or spin–orbit coupling, but for the values that name the coupling", "program": "dft"}, "notes": ["HSE06's band edges were sought on its k-mesh, at points where the ground state's bands lie at or near their edges, and where its own levels pointed to a narrower gap. So a place that symmetry doesn't fix is usually taken from those bands, and is only rough.", "Coordinates of k are in the reciprocal axes of the conventional cell."], "values": {"band_gap_eV": 6.67, "gap_type": "indirect, but nearly direct", "valence_top_at": "near k = (1, 0.36, 0)", "conduction_bottom_at": "Γ", "least_direct_gap_eV": 6.69, "least_direct_gap_at": "Γ", "band_gap_with_spin_orbit_eV": 6.67}, "structure": {"cell": {"a": 10.843}, "sites": [["Rb", "8c", 0.25, 0.25, 0.25], ["B", "48h", 0, 0.0816, 0.1326], ["H", "48h", 0, 0.1384, 0.2273]], "relaxed_in": "r²SCAN", "starting_structure": "a measured one from the Crystallography Open Database"}, "ground_state": {"method": "r²SCAN", "program": "dft", "energy_above_hull_meV_per_atom": 0, "band_gap_eV": 6.02, "magnetic_order": "none"}, "notes_on_the_results": {"notes": ["Spin–orbit coupling doesn't change the gap in r²SCAN on this structure, and so is taken not to change HSE06's."], "on_the_method": {"known_error": "In our tests on 19 crystals other than halides to which it gave over 6 eV, HSE06 missed the measured gap, mostly an edge of absorption, by 0.65 eV on average, and was usually too narrow."}}, "run_times": {"this_property": ["HSE06 single point with band energies (26 atoms, 16 k-points, bands at 3 k-points): 14 s on 16 vCPUs (AMD EPYC).", "r²SCAN+SOC single point with band energies (26 atoms, 3×3×3 k-mesh, with a search for the band edges over many further k-points): 7 s on 16 vCPUs (AMD EPYC).", "Together these used 5.6 vCPU-minutes.", "Of these, the runs added for a study of the band edges with spin–orbit coupling (methods run: r²SCAN+SOC) used 1.9 vCPU-minutes.", "A calculation may also rest on runs that weren't added for it."]}}